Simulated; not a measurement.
{"formula": "Li2Ge3Br8", "space_group": "C2/m", "property": "orbital make-up of the electronic states", "method": {"name": "r²SCAN+rVV10, with Löwdin's projections of the states", "program": "our DFT code", "known_error": "In our tests on 61 crystals, our DFT code and VASP agreed within 0.05 eV on a centre and 1 point on a share nine times in ten, but another choice of orbitals often changes a share by 10 to 60% of itself, and typically moves a centre by 0.1 eV, or by 0.3 for an early metal's d and 0.7 for a metal's p."}, "notes": ["Our DFT code projects the states on free atoms' orbitals, made orthogonal by Löwdin's method, and our own script averages over energy, so counts and shares are approximate.", "A shell's centre is the mean energy of the middle 80% of its filled states, over all its element's atoms, and its marks are the means around their 10% and 90% points. Its count includes its share of the bonds, so a formally empty shell has one too.", "Energies are from the valence-band top, and states are counted down to −17 eV. A shell may have gaps between its marks, so its centre is a mean and needn't be a level. Weight in a distant band can pull a mark far out, and the centre too.", "The shares of the highest filled and the lowest empty state are means over any states that are degenerate with them. Those within 0.3 eV can differ, since a flatter band nearby can outweigh that state.", "The rest of the states lies in shells that aren't named, such as most elements' outer s, or in no orbital, as between the atoms. Most metals' empty p shells aren't projected on, so their neighbours' counts and shares take in part of that weight.", "These states are calculated without spin–orbit coupling, which would split Br 4p.", "The remaining notes are on the crystal's structure and ground state.", "The gap of a halide in r²SCAN+rVV10 is typically 25 to 35% too narrow, by our tests."], "values": {"filled_shells": {"Ge 4s": {"electrons_per_atom": 2.0, "centre_eV": -6.23, "lower_mark_eV": -8.9, "upper_mark_eV": -0.4}, "Ge 4p": {"electrons_per_atom": 1.6, "centre_eV": null, "lower_mark_eV": null, "upper_mark_eV": -2.4}, "Br 4p": {"electrons_per_atom": 5.4, "centre_eV": -2.48, "lower_mark_eV": -4.4, "upper_mark_eV": -1.1}}, "shares_within_0.3_eV_of_the_valence_band_top_percent": {"Br 4p": 73, "Ge 4s": 25, "Ge 4p": 1, "the rest": 1}, "shares_within_0.3_eV_of_the_conduction_band_bottom_percent": {"Ge 4p": 70, "Br 4p": 14, "the rest": 15}, "shares_of_the_highest_filled_state_percent": {"Br 4p": 73, "Ge 4s": 25, "the rest": 1}, "shares_of_the_lowest_empty_state_percent": {"Ge 4p": 74, "Br 4p": 9, "the rest": 18}}, "structure": {"cell": {"a": 13.674, "b": 7.9, "c": 6.854, "beta": 109.93}, "sites": [["Li", "4i", 0.248, 0, 0.4814], ["Ge", "2a", 0, 0, 0], ["Ge", "4h", 0, 0.2592, 0.5], ["Br", "4i", 0.132, 0, 0.7639], ["Br", "4i", 0.3751, 0, 0.2608], ["Br", "8j", 0.1286, 0.2464, 0.2574]], "relaxed_in": "r²SCAN+rVV10", "starting_structure": "a calculated one from the Alexandria database"}, "ground_state": {"method": "r²SCAN+rVV10", "program": "our DFT code", "energy_above_hull_meV_per_atom": 23, "magnetic_order": "none"}, "notes_on_the_results": {"notes": ["Part of Ge 4p lies far down, among the s bands, which pull its lower mark down to −14.1 eV, and can pull its centre too, which comes out at −4.52 eV, so neither is given as a value."]}, "run_times": {"this_property": ["Our DFT code, r²SCAN+rVV10 single point with density of states (13 atoms, 4×4×4 k-mesh, 9×9×9 k-mesh for the density of states): 17 s on 16 vCPUs (AMD EPYC)."]}}